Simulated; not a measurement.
{"formula": "MnSn2S4", "space_group": "Cmmm", "property": "altermagnetism and spin splitting", "method": {"name": "r²SCAN", "program": "dft", "known_error": "Its classing of a given order agreed with a second analysis for all 137 antiferromagnets in our tests, so it is as sure as the calculated order and structure."}, "notes": ["These values belong to the calculated collinear order, which may well not be the real one, and another order would have others.", "The values leave out spin–orbit coupling.", "The remaining notes are on the crystal's structure and ground state.", "Without a U, r²SCAN can turn an insulating sulfide or selenide with moments into a metal, as r²SCAN did GaV₄S₈ in our tests, though most such metals had no gap in HSE06 either.", "r²SCAN can give a metal moments that are too large, or that the real one lacks, and can choose the wrong order."], "structure": {"cell": {"a": 7.906, "b": 10.501, "c": 3.793}, "sites": [["Mn", "2a", 0, 0, 0], ["Sn", "4f", 0.25, 0.25, 0.5], ["S", "4h", 0.218, 0, 0.5], ["S", "4i", 0, 0.2473, 0]], "relaxed_in": "r²SCAN", "starting_structure": "a calculated one from the Alexandria database"}, "values": {"is_altermagnet": false, "largest_spin_moment_within_a_sphere_μB": 4.19}, "ground_state": {"method": "r²SCAN", "program": "dft", "energy_above_hull_meV_per_atom": 125, "magnetic_order": "antiferromagnetic"}, "notes_on_the_results": {"notes": ["In the calculated order, spins are opposed in all of the Mn–Mn pairs at 3.79 Å. The real crystal's pattern can be another.", "It isn't an altermagnet, since a translation takes one spin's atoms to the other's, which makes the two spins' bands the same at every k-point. None of the orders that were searched is one."]}}